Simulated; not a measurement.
{"formula": "Rb3K4NaBr8", "space_group": "R-3m", "property": "orbital make-up of the electronic states", "method": {"name": "r²SCAN+rVV10, with Löwdin's projections of the states", "program": "our DFT code", "known_error": "In our tests on 61 crystals, our DFT code and VASP agreed within 0.05 eV on a centre and 1 point on a share nine times in ten, but another choice of orbitals often changes a share by 10 to 60% of itself, and typically moves a centre by 0.1 eV, or by 0.3 for an early metal's d and 0.7 for a metal's p."}, "notes": ["Our DFT code projects the states on free atoms' orbitals, made orthogonal by Löwdin's method, and our own script averages over energy, so counts and shares are approximate.", "A shell's centre is the mean energy of the middle 80% of its filled states, over all its element's atoms, and its marks are the means around their 10% and 90% points. Its count includes its share of the bonds, so a formally empty shell has one too.", "Energies are from the valence-band top, and states are counted down to −17 eV. A shell may have gaps between its marks, so its centre is a mean and needn't be a level. Weight in a distant band can pull a mark far out, and the centre too.", "The shares of the highest filled and the lowest empty state are means over any states that are degenerate with them. Those within 0.3 eV can differ, since a flatter band nearby can outweigh that state.", "These states are calculated without spin–orbit coupling, which would split Br 4p and Rb 4p.", "The remaining notes are on the crystal's structure and ground state.", "The gap of a halide in r²SCAN+rVV10 is typically 25 to 35% too narrow, by our tests."], "caution": "Some of these results are doubtful; see the notes after them.", "values": {"filled_shells": {"Rb 4p": {"electrons_per_atom": 6.0, "centre_eV": -8.64, "lower_mark_eV": -8.7, "upper_mark_eV": -8.6}, "K 3p": {"electrons_per_atom": 6.0, "centre_eV": -11.45, "lower_mark_eV": -12.0, "upper_mark_eV": -11.2}, "Br 4p": {"electrons_per_atom": 5.8, "centre_eV": -0.49, "lower_mark_eV": -1.0, "upper_mark_eV": -0.2}}, "shares_within_0.3_eV_of_the_valence_band_top_percent": {"Br 4p": 98, "the rest": 2}, "shares_within_0.3_eV_of_the_conduction_band_bottom_percent": {"Br 4p": 2, "the rest": 98}, "shares_of_the_highest_filled_state_percent": {"Br 4p": 99, "the rest": 1}, "shares_of_the_lowest_empty_state_percent": {"the rest": 100}}, "structure": {"cell": {"a": 9.332, "c": 22.836}, "sites": [["Rb", "9d", 0.5, 0, 0.5], ["K", "3a", 0, 0, 0], ["K", "9e", 0.5, 0, 0], ["Na", "3b", 0, 0, 0.5], ["Br", "6c", 0, 0, 0.2546], ["Br", "18h", 0.158, 0.842, 0.5832]], "relaxed_in": "r²SCAN+rVV10", "starting_structure": "a calculated one from the Alexandria database"}, "ground_state": {"method": "r²SCAN+rVV10", "program": "our DFT code", "energy_above_hull_meV_per_atom": 21, "magnetic_order": "none"}, "notes_on_the_results": {"notes": ["The highest energy at which Rb 4p holds most of the states is −8.56 eV, and the next band begins 7.15 eV above that. The highest energy at which K 3p holds most of the states is −11.16 eV, and the next band begins 2.45 eV above that.", "The rest of the states lies in shells that aren't named, such as most elements' outer s, or in no orbital, as between the atoms. At the conduction-band bottom it is so large that the named shells are a poor description. Most metals' empty p shells aren't projected on, so their neighbours' counts and shares take in part of that weight."]}, "run_times": {"this_property": ["Our DFT code, r²SCAN+rVV10 single point with density of states (16 atoms, 4×4×4 k-mesh, 8×8×8 k-mesh for the density of states): 27 s on 16 vCPUs (Intel Xeon)."]}}